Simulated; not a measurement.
{"reaction": "AsCl3 + NH3 → AsCl2(NH2) + HCl", "what": "Exchange of Cl in arsenic trichloride with NH3, in the gas", "ligands": {"NH2": "amido"}, "about": "Each species is calculated as one uncharged molecule in vacuum, in its lowest form found, whatever its form in a real solid, liquid or vapour. Molecules are chosen to fill series, and some have never been made.", "series": ["Exchange of Cl in MCl3 with NH3, in the gas", "Exchange of X in AsX3 with NH3, in the gas", "Exchange of Cl in AsCl3 with a co-reactant, in the gas"], "method": {"program": "The DFT code, in Gaussian basis sets, with all electrons and scalar relativity (X2C).", "structures": "Shapes, conformers and spins were searched with the learned potential OrbMol-v2. The lowest few of each spin were then relaxed in PBE0-D3(BJ), which also gave the harmonic vibrations. That used x2c-TZVPPall on C and H, and the energies' basis on other atoms.", "energies": "Single points on those structures, each with a search for lower electronic states, in x2c-TZVPPall (quadruple zeta from K on) with added diffuse functions, and with no counterpoise correction. Open shells are unrestricted, and so is a singlet where that lowers it. Each species has the spin that is lowest in ωB97M-V, which is the main method. ωB97M(2) is a double hybrid.", "CCSD(T)": "On restricted Hartree–Fock orbitals, in x2c-TZVPPall, plus MP2's change on going to x2c-QZVPPall with added diffuse functions. Hf to Hg instead have cc-pwCVTZ-PP and cc-pwCVQZ-PP, with core potentials. The valence is correlated, with any shells just under it, and the rest is frozen. It isn't extrapolated to a complete basis.", "thermal_terms": "An ideal gas at 1 bar, of rigid rotors with PBE0-D3(BJ)'s unscaled harmonic vibrations. The entropy of modes under about 100 cm⁻¹ is damped by Grimme's formula. Only one conformer counts, so entropies and free energies of floppy molecules are rough. All the methods share these terms, and the spin–orbit shift.", "charges_and_bond_orders": "Intrinsic charges and spin populations come from the DFT code's own form of intrinsic atomic orbitals, and bond orders are Wiberg–Mayer indices in similar orbitals.", "spin_orbit_coupling": "Only degenerate radicals' first-order lowering is counted, from their PBE0 orbitals, or for a free atom from the DFT code's built-in PBE atom."}, "check_against_measurements": "This reaction counts as unchecked, as the check had too few cases like it. On 30 measured exchange enthalpies (nearly all the mean, per ligand, of replacing all of a centre's halides, methyls or hydrides with HF or water), ωB97M-V is off by a mean of 5 kJ/mol (11%), and passes the marks that were set beforehand.", "check_of_the_search": "Of 139 random reactions that were searched again, with 2.5 times the effort and other random starts, 0 of 263 species and 2 of 32 saddles came out over 4 kJ/mol lower. The largest fall in a barrier was 41 kJ/mol (13%). The reaction enthalpies moved by a mean of 0.1 kJ/mol (0.04%). That leaves out 1 whose repeat hadn't ended.", "products_less_reactants": {"enthalpy_at_298_K_kJ_per_mol": {"ωB97M-V": 31.9, "PBE0-D3(BJ)": 36.3, "r²SCAN-D4": 37.1, "ωB97M(2)": 29.6, "CCSD(T)": 28.9}, "agreement": "The 5 values agree on its sign. They span 8 kJ/mol, or 26% of ωB97M-V's.", "its_parts_kJ_per_mol": {"ωB97M-V electronic energy": 39.8, "spin–orbit shift": 0.0, "PBE0-D3(BJ) zero-point energy": -7.6, "heating to 298 K": -0.3}, "PBE0-D3(BJ)_entropy_at_298_K_J_per_mol_K": 9, "ωB97M-V_Gibbs_energy_at_1_bar_kJ_per_mol": {"298 K": 29, "500 K": 27, "700 K": 24}, "D3(BJ)_dispersion's_part_of_PBE0's_value_kJ_per_mol": -0.1}, "barrier": {"path": "One step, in the reactant's spin, in which one molecule of the co-reactant binds to the centre, and passes a hydrogen to the leaving ligand's donor atom. No other mechanism was searched, and one may be faster. Any complex of the two reactants isn't calculated here. Where a Lewis acid meets a base such as NH3 or H2O, the barrier from their complex can be higher by 100 kJ/mol or more.", "search": "It's the lowest found in 16 tries with the learned potential OrbMol-v2, refined in PBE0-D3(BJ). It was followed downhill to both sides in PBE0-D3(BJ) too.", "check_against_measurements": "This kind of step is unchecked, as the check had no such case. A check on 9 measured activation energies (of β-hydride elimination from alkyls of B, Al and Ga, and of the decay of SiH4, Si2H6 and GeH4) missed its marks, as only 5 gave a saddle in PBE0. With ωB97M-V added for such saddles, 9 of the same cases give one, and ωB97M-V is off by a mean of 10 kJ/mol (6.3%), and most on Si2H6, whose saddle lies under its products. Its changes between like molecules are 83% off, and too few are clear for a verdict.", "from_the_separate_reactants_to_the_saddle_without_tunnelling": {"enthalpy_at_298_K_kJ_per_mol": {"ωB97M-V": 33.4, "PBE0-D3(BJ)": 23.0, "r²SCAN-D4": 21.2, "ωB97M(2)": 33.5, "CCSD(T)": 33.5}, "agreement": "The 5 values agree on its sign. They span 12 kJ/mol, or 37% of ωB97M-V's.", "its_parts_kJ_per_mol": {"ωB97M-V electronic energy": 42.7, "spin–orbit shift": 0.0, "PBE0-D3(BJ) zero-point energy": -4.6, "heating to 298 K": -4.6}, "PBE0-D3(BJ)_entropy_at_298_K_J_per_mol_K": -138, "ωB97M-V_Gibbs_energy_at_1_bar_kJ_per_mol": {"298 K": 75, "500 K": 104, "700 K": 133}, "D3(BJ)_dispersion's_part_of_PBE0's_value_kJ_per_mol": -8.7}, "saddle_in_PBE0-D3(BJ)": {"imaginary_wavenumber_cm⁻¹": 577, "breaking": [{"bond": "N–H", "length_Å": 1.309, "order": 0.41}, {"bond": "As–Cl", "length_Å": 3.121, "order": 0.09}], "forming": [{"bond": "Cl–H", "length_Å": 1.52, "order": 0.51}, {"bond": "As–N", "length_Å": 1.914, "order": 0.81}], "moving_hydrogen's_intrinsic_charge_e": 0.26, "centre's_intrinsic_charge_e": 0.92, "atoms_Å": "As 0.000 0.000 0.000; Cl -2.764 -1.170 -0.855; Cl 2.073 -0.100 0.732; Cl 0.368 0.800 -1.972; N -0.078 -1.813 -0.609; H -1.363 -1.759 -0.848; H 0.533 -1.965 -1.405; H 0.163 -2.463 0.133"}}, "rates": {"method": "Transition-state theory for this one path, with no tunnelling or recrossing, for a free precursor molecule in 100 Pa of the co-reactant. It's capped where the step or its reverse would outrun the collisions of hard spheres 5 Å across. Where the two bind by over about 90 kJ/mol, most of the precursor can be held as their complex, and reacts more slowly than this. It's the forward rate alone, in the high-pressure limit, so a small molecule at a reactor's pressure can be far slower, and a surface far faster. The rates aren't checked against measurements, and an error of 10 kJ/mol changes one 8-fold at 300 °C. The methods share their entropies, whose error can be tenfold too, and isn't in the spread.", "200 °C": {"log10_of_the_rate_per_s": {"ωB97M-V": -1.1, "PBE0-D3(BJ)": 0.1, "r²SCAN-D4": 0.3, "ωB97M(2)": -1.1, "CCSD(T)": -1.1}, "spread_across_methods_in_powers_of_ten": 1.4, "in_ωB97M-V": {"set_by": "the saddle", "ΔH_kJ_per_mol": 34, "log10_of_the_prefactor_of_exp(−ΔH/RT)_per_s": 2.7}}, "300 °C": {"log10_of_the_rate_per_s": {"ωB97M-V": -0.4, "PBE0-D3(BJ)": 0.6, "r²SCAN-D4": 0.7, "ωB97M(2)": -0.4, "CCSD(T)": -0.4}, "spread_across_methods_in_powers_of_ten": 1.1, "in_ωB97M-V": {"set_by": "the saddle", "ΔH_kJ_per_mol": 34, "log10_of_the_prefactor_of_exp(−ΔH/RT)_per_s": 2.8}}, "400 °C": {"log10_of_the_rate_per_s": {"ωB97M-V": 0.1, "PBE0-D3(BJ)": 0.9, "r²SCAN-D4": 1.1, "ωB97M(2)": 0.1, "CCSD(T)": 0.1}, "spread_across_methods_in_powers_of_ten": 1.0, "in_ωB97M-V": {"set_by": "the saddle", "ΔH_kJ_per_mol": 35, "log10_of_the_prefactor_of_exp(−ΔH/RT)_per_s": 2.9}}}, "species": [{"species": "AsCl3", "name": "arsenic trichloride", "formula": "AsCl3", "spin": "singlet", "starts_relaxed": {"by the learned potential": 16, "by DFT, until clearly higher": 3}, "in_PBE0-D3(BJ)": {"bonds_to_the_centre": [{"ligand": "Cl", "count": 3, "distances_Å": {"As–Cl": 2.168}, "bond_order": 0.92, "relaxed_force_constant_N_per_m": 226, "ligand's_intrinsic_charge_e": -0.27}], "angles_degrees": {"Cl–As–Cl": [99]}, "centre's_charge_e": {"intrinsic": 0.81, "Bader": 1.39}, "dipole_moment_D": 1.55, "highest_filled_level_eV": -8.65, "orbital_gap_eV": 6.75, "zero_point_energy_kJ_per_mol": 10.1, "entropy_at_298_K_J_per_mol_K": 327, "strongest_harmonic_infrared_bands_[cm⁻¹,km/mol]": [[149, 1], [191, 2], [393, 188], [421, 18]], "atoms_Å": "As 0.000 0.000 0.000; Cl -1.439 -0.730 -1.449; Cl 1.756 0.102 -1.268; Cl -0.548 2.098 0.014"}}, {"species": "NH3", "name": "ammonia", "formula": "H3N", "smiles": "N", "spin": "singlet"}, {"species": "AsCl2(NH2)", "name": "aminodichloroarsine", "formula": "H2AsCl2N", "spin": "singlet", "starts_relaxed": {"by the learned potential": 24, "by DFT, until clearly higher": 3}, "in_PBE0-D3(BJ)": {"bonds_to_the_centre": [{"ligand": "Cl", "count": 1, "distances_Å": {"As–Cl": 2.213}, "bond_order": 0.82, "relaxed_force_constant_N_per_m": 190, "ligand's_intrinsic_charge_e": -0.35}, {"ligand": "Cl", "count": 1, "distances_Å": {"As–Cl": 2.174}, "bond_order": 0.9, "relaxed_force_constant_N_per_m": 228, "ligand's_intrinsic_charge_e": -0.29}, {"ligand": "NH2", "count": 1, "distances_Å": {"As–N": 1.812}, "bond_order": 1.01, "relaxed_force_constant_N_per_m": 318, "ligand's_intrinsic_charge_e": -0.24}], "angles_degrees": {"Cl–As–Cl": [98], "Cl–As–N": [95, 103]}, "centre's_charge_e": {"intrinsic": 0.89, "Bader": 1.45}, "dipole_moment_D": 2.37, "highest_filled_level_eV": -8.27, "orbital_gap_eV": 6.77, "zero_point_energy_kJ_per_mol": 75.2, "entropy_at_298_K_J_per_mol_K": 341, "strongest_harmonic_infrared_bands_[cm⁻¹,km/mol]": [[368, 89], [404, 51], [580, 214], [1561, 36], [3646, 34]], "atoms_Å": "As 0.000 0.000 0.000; Cl 0.902 -1.883 0.734; Cl 1.575 1.359 0.629; N -1.144 0.448 1.331; H -0.729 0.505 2.252; H -1.969 -0.138 1.352"}}, {"species": "HCl", "name": "hydrogen chloride", "formula": "HCl", "smiles": "Cl", "spin": "singlet"}], "run_times": ["search over shapes, conformers and spins, with the learned potential OrbMol-v2, 4 runs (2 to 6 atoms): 9 to 28 s each on 4 vCPUs (AMD EPYC).", "PBE0-D3(BJ) relaxations and vibrations, in the DFT code, 4 runs (2 to 6 atoms): 4 to 223 s each on 4 vCPUs (AMD EPYC).", "single points in four functionals, with PBE0's charges and bond orders, in the DFT code, 5 runs (2 to 8 atoms): 8 to 72 s each on 4 vCPUs (AMD EPYC).", "CCSD(T) in a triple-zeta basis, and MP2 in a quadruple-zeta one, in the DFT code, 2 runs (4 to 6 atoms): 9 to 19 s each on 8 vCPUs (AMD EPYC).", "CCSD(T) in a triple-zeta basis, and MP2 in a quadruple-zeta one, in the DFT code, 2 runs (2 to 4 atoms): 3 s each on 4 vCPUs (AMD EPYC).", "search for the saddle point, with the learned potential OrbMol-v2 (8 atoms): 94 s on 4 vCPUs (AMD EPYC).", "PBE0-D3(BJ) saddle search and vibrations, in the DFT code (8 atoms): 328 s on 4 vCPUs (AMD EPYC).", "CCSD(T) in a triple-zeta basis, and MP2 in a quadruple-zeta one, in the DFT code (8 atoms): 40 s on 16 vCPUs (AMD EPYC)."]}